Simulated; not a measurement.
{"material": "amorphous Si₇₉Y₂₁ oxide", "family": "silicate glasses and oxynitrides", "design": {"base": "Si", "second": "Y", "second_percent": 21, "third": null, "third_percent": 0, "fourth": null, "fourth_percent": 0, "nitrogen": 0}, "nominal_atomic_percent": {"O": 65.46, "Si": 27.29, "Y": 7.25}, "method": "One cell of this glass, which learned potentials quenched from the melt and DFT then relaxed. One cell's values scatter about the glass's. Springs kept the hot anions from pairing. So fast a quench leaves more disorder than a real glass has, and the composition may really crystallise or unmix. VASP then calculated the cells in r²SCAN+rVV10 at one k-point, without spin. A cell counts as relaxed if no force is over 0.15 eV/Å. A learned potential proposes how the ions follow a strain or a field, and directions in which it slides are pinned. That can leave one cell's modulus a fifth too high. The moduli are Voigt's averages, an upper bound. Neighbours are counted within 1.32 times the cation's usual distance to its three nearest anions, and their means are over the cations. The mean bond length averages each kind of bond's median. The formation energy is from the elements' crystals and molecules, whose runs had their own cutoff and k-meshes, with no correction. The electrons' responses are plain r²SCAN's. The spectrum is of independent electrons on a finer mesh, with the empty bands raised by HSE06's shift. Tauc's line is fitted where α is 30,000 to 200,000 per cm, and no gap is given where it ends well below the cells' lowest transitions. The index is at 633 nm, from ε∞ in a finite field, with that spectrum's dispersion.", "check_against_measurements": {"summary": "Against measurements on dense films and bulk glasses of oxides and oxynitrides, this method's mean error, and its root-mean-square error in a change, were: density 1% low and 5% (45 cases); Young's modulus 18% low and 21% (29 cases); index 1% high and 3% (34 cases); dielectric constant κ 3% low and 37% (76 cases); Tauc gap 13% low and 23% (31 cases, and 1 with no value). Over amorphous materials of all sorts, they were 1% high and 2% for 50 bond lengths, and 1% high and 13% for 53 coordination numbers. No formation energy or thermal conductivity was compared.", "properties": {"density": {"bar": "met", "least_change_taken_as_resolved": "12%"}, "Young's modulus": {"bar": "missed, with an error in a change of 21% (23% among films), against a bar of 11% and 64% for predicting no change", "least_change_taken_as_resolved": "26%"}, "refractive index": {"bar": "missed, with an error in a change of 4.1% among films, against a bar of 3.5% and 19% for predicting no change", "least_change_taken_as_resolved": "7%"}, "dielectric constant κ": {"bar": "missed, with an error in a change of 37% (45% among films), against a bar of 15% and 90% for predicting no change", "least_change_taken_as_resolved": "57%"}, "Tauc gap": {"bar": "missed, with an error in a change of 23%, against a bar of 9% and 39% for predicting no change", "least_change_taken_as_resolved": "26%"}, "mean bond length": {"bar": "missed, with an error in a change of 2.7% among films, against a bar of 2% and 22% for predicting no change", "least_change_taken_as_resolved": "4%"}, "mean coordination number": {"bar": "missed, with an error in a change of 13% (15% among films), against a bar of 10% and 69% for predicting no change", "least_change_taken_as_resolved": "17%"}}}, "atoms_in_the_cell": {"O": 66, "Si": 27, "Y": 8}, "density_g_per_cm3": 2.901, "youngs_modulus_gpa": 61.083, "mean_coordination": 4.486, "mean_bond_length_angstrom": 1.845, "formation_energy_ev_per_atom": -3.177, "static_dielectric_constant": 6.176, "refractive_index": 1.582, "tauc_gap_ev": 6.575, "bulk_modulus_gpa": 29.766, "shear_modulus_gpa": 26.375, "electronic_dielectric_constant": 2.467, "hse06_gap_between_levels_at_gamma_ev": 5.757, "failures": [], "structure_from_the_learned_potential": {"cubic_cell_side_angstrom": 11.321, "positions_angstrom": {"O": [[10.776, 9.225, 8.457], [6.471, 4.605, 1.282], [1.272, 4.197, 0.909], [1.297, 4.986, 3.372], [6.857, 9.413, 0.379], [3.697, 6.389, 8.263], [10.774, 2.784, 10.662], [0.625, 2.752, 4.52], [10.234, 0.718, 4.519], [2.262, 4.674, 9.714], [3.225, 11.256, 7.389], [7.995, 1.066, 6.586], [10.953, 5.028, 5.395], [8.929, 2.7, 8.584], [4.352, 8.87, 7.502], [1.974, 0.24, 10.686], [10.526, 10.975, 10.564], [6.466, 3.425, 3.515], [9.51, 9.743, 3.592], [6.443, 7.652, 9.72], [1.653, 1.958, 8.234], [4.694, 1.106, 3.219], [2.823, 8.261, 3.26], [1.897, 8.305, 0.729], [0.047, 6.913, 9.516], [6.754, 5.98, 3.586], [10.276, 0.306, 1.899], [8.743, 4.251, 10.822], [3.764, 1.89, 0.095], [8.839, 7.469, 2.386], [10.13, 7.397, 4.648], [7.634, 8.251, 4.572], [8.478, 7.336, 11.154], [5.086, 7.815, 4.397], [2.156, 4.509, 5.857], [10.399, 2.181, 6.625], [10.704, 6.29, 0.885], [7.368, 4.148, 5.871], [6.926, 0.065, 4.339], [4.699, 4.239, 5.316], [2.871, 6.122, 1.602], [0.782, 10.573, 3.325], [6.454, 6.537, 6.198], [1.902, 8.289, 8.231], [1.173, 0.64, 5.898], [0.034, 7.173, 6.874], [10.279, 8.974, 0.854], [5.761, 10.906, 6.636], [8.962, 6.09, 6.685], [5.828, 2.014, 5.687], [6.825, 0.9, 1.761], [4.829, 4.804, 10.158], [4.524, 8.144, 1.155], [5.549, 10.047, 2.523], [8.347, 1.642, 10.881], [8.454, 9.685, 9.78], [3.159, 2.118, 5.97], [2.668, 11.298, 1.743], [3.898, 3.848, 7.804], [8.796, 4.433, 2.659], [9.672, 0.154, 8.177], [3.679, 9.942, 5.157], [3.422, 3.607, 2.462], [7.153, 5.081, 8.354], [2.916, 7.505, 5.882], [4.531, 10.603, 0.062]], "Si": [[2.279, 1.192, 7.028], [6.121, 3.483, 5.113], [0.941, 4.347, 4.81], [10.538, 10.962, 3.352], [11.224, 1.585, 5.411], [3.5, 3.707, 6.258], [7.234, 4.7, 2.71], [3.045, 7.759, 1.718], [7.481, 5.449, 6.877], [4.299, 10.267, 6.727], [3.213, 7.7, 7.498], [3.303, 0.35, 0.282], [9.181, 2.814, 10.184], [6.669, 0.656, 5.821], [9.654, 7.528, 0.98], [2.291, 4.643, 2.121], [3.609, 8.314, 4.668], [9.918, 10.317, 9.25], [7.525, 8.501, 10.45], [10.319, 6.42, 5.916], [3.727, 4.928, 9.026], [0.317, 7.873, 8.293], [6.037, 0.218, 2.985], [9.046, 8.221, 3.798], [9.211, 1.536, 7.523], [5.331, 9.543, 0.999], [6.496, 7.113, 4.7]], "Y": [[6.856, 5.532, 10.377], [0.678, 10.325, 0.812], [1.303, 6.274, 11.013], [5.199, 2.763, 1.564], [1.627, 2.54, 10.285], [2.681, 0.365, 3.83], [8.589, 11.199, 0.586], [10.249, 4.186, 1.157]]}}, "structure_relaxed_by_dft": {"cubic_cell_side_angstrom": 11.307, "positions_angstrom": {"O": [[10.765, 9.222, 8.419], [6.463, 4.613, 1.287], [1.272, 4.179, 0.919], [1.326, 4.988, 3.381], [6.858, 9.391, 0.379], [3.707, 6.369, 8.259], [10.76, 2.782, 10.645], [0.639, 2.75, 4.509], [10.206, 0.739, 4.502], [2.258, 4.67, 9.708], [3.223, 11.238, 7.382], [7.99, 1.07, 6.578], [10.927, 5.027, 5.367], [8.912, 2.72, 8.568], [4.348, 8.851, 7.505], [1.977, 0.234, 10.657], [10.525, 10.958, 10.548], [6.462, 3.416, 3.513], [9.481, 9.75, 3.564], [6.431, 7.638, 9.704], [1.647, 1.958, 8.22], [4.687, 1.106, 3.22], [2.804, 8.255, 3.25], [1.893, 8.29, 0.71], [0.009, 6.92, 9.524], [6.754, 5.974, 3.598], [10.267, 0.334, 1.883], [8.731, 4.244, 10.828], [3.774, 1.885, 0.087], [8.817, 7.464, 2.386], [10.115, 7.416, 4.649], [7.61, 8.257, 4.571], [8.475, 7.33, 11.137], [5.063, 7.792, 4.379], [2.14, 4.501, 5.88], [10.391, 2.201, 6.612], [10.685, 6.269, 0.894], [7.347, 4.144, 5.872], [6.925, 0.066, 4.331], [4.683, 4.234, 5.308], [2.871, 6.111, 1.593], [0.778, 10.577, 3.315], [6.43, 6.535, 6.203], [1.901, 8.259, 8.248], [1.157, 0.628, 5.892], [0.039, 7.14, 6.876], [10.269, 8.966, 0.859], [5.761, 10.882, 6.629], [8.941, 6.09, 6.666], [5.811, 2.005, 5.684], [6.819, 0.895, 1.752], [4.829, 4.779, 10.163], [4.521, 8.125, 1.149], [5.543, 10.031, 2.521], [8.334, 1.627, 10.845], [8.453, 9.672, 9.76], [3.147, 2.108, 5.954], [2.677, 11.274, 1.729], [3.9, 3.827, 7.805], [8.793, 4.431, 2.665], [9.675, 0.177, 8.166], [3.677, 9.925, 5.155], [3.438, 3.597, 2.456], [7.147, 5.074, 8.357], [2.903, 7.492, 5.882], [4.537, 10.579, 0.048]], "Si": [[2.268, 1.181, 7.017], [6.106, 3.474, 5.109], [0.944, 4.347, 4.81], [10.519, 10.966, 3.337], [11.207, 1.59, 5.398], [3.492, 3.696, 6.258], [7.227, 4.697, 2.718], [3.038, 7.747, 1.711], [7.464, 5.446, 6.876], [4.298, 10.246, 6.722], [3.21, 7.678, 7.498], [3.311, 0.344, 0.265], [9.166, 2.814, 10.169], [6.665, 0.652, 5.815], [9.643, 7.517, 0.986], [2.302, 4.633, 2.121], [3.591, 8.301, 4.662], [9.915, 10.311, 9.227], [7.521, 8.489, 10.425], [10.302, 6.417, 5.903], [3.728, 4.911, 9.025], [0.31, 7.86, 8.286], [6.03, 0.22, 2.983], [9.023, 8.227, 3.795], [9.202, 1.554, 7.509], [5.333, 9.524, 0.996], [6.478, 7.112, 4.703]], "Y": [[6.848, 5.522, 10.38], [0.687, 10.31, 0.8], [1.289, 6.263, 10.993], [5.208, 2.758, 1.542], [1.619, 2.529, 10.27], [2.678, 0.374, 3.812], [8.578, 11.18, 0.587], [10.243, 4.158, 1.174]]}}, "run_times": ["melt and quench on the learned potential PET-MAD-S 1.6 (with VASP's single points, to correct its pressure), 6 runs (96 to 104 atoms): 4,162 to 8,891 s each on 4 vCPUs (AMD EPYC, Intel Xeon).", "r²SCAN+rVV10 relaxation in VASP, 6 runs (96 to 104 atoms): 223 to 886 s each on 16 vCPUs (AMD EPYC, Intel Xeon).", "r²SCAN response to a field in VASP, 4 runs (96 to 101 atoms): 1,343 to 1,960 s each on 16 vCPUs (AMD EPYC, Intel Xeon).", "r²SCAN+rVV10 force constants in VASP, 4 runs (96 to 101 atoms): 424 to 695 s each on 16 vCPUs (AMD EPYC, Intel Xeon).", "r²SCAN+rVV10 elastic constants in VASP, 6 runs (96 to 104 atoms): 780 to 1,371 s each on 16 vCPUs (AMD EPYC).", "HSE06 levels in VASP, 4 runs (96 to 101 atoms): 181 to 249 s each on 16 vCPUs (AMD EPYC).", "r²SCAN optical spectrum in VASP, 4 runs (96 to 101 atoms): 385 to 689 s each on 16 vCPUs (AMD EPYC, Intel Xeon).", "r²SCAN response to a field in VASP (again, by damped steps, as the Born charges had missed their sum rule) (96 atoms): 3,001 s on 16 vCPUs (AMD EPYC)."]}